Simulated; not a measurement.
{"formula": "CaNiPd3O8", "space_group": "R-3m", "property": "magnetic ordering temperature, exchange couplings and magnons", "method": {"name": "r²SCAN+U (U = 2.4 eV on Ni) fit to collinear orders' energies, with a classical Monte Carlo", "program": "The DFT code and UppASD 6.0.2", "known_error": "On oxides and fluorides with a U it was mostly too low, and came within a quarter of the measured ordering temperature for 7 of 9 in our first test but only 1 of 11 in a second, where it gave 0.1 to 2 times the measured one, and it was far too high for a ferromagnetic iodide."}, "notes": ["These values belong to the calculated collinear order, which may well not be the real one, and another order would have others.", "The couplings are from the energies of collinear orders, with the relaxed crystal held. 6 runs were made, in cells of up to 26 atoms. The k-meshes have 30 to 36 points.", "They are fitted to E = −Σ J e·e over pairs of unit vectors, so a positive J favours parallel spins. There are 3 couplings, out to 8.9 Å, which take in those of longer bonds. They have as many terms as there are energies, so nothing tests the fit.", "The model leaves out anisotropy, which can hold a collinear order against a small gain.", "The Curie–Weiss temperature is much rougher than an ordering temperature, and can have the wrong sign where couplings compete.", "A coupling's neighbours are the number of such pairs that an atom of its first site has, on average.", "With the same couplings, quantum spins S would have mean-field and Curie–Weiss temperatures (S + 1)/S times as large as these classical ones.", "With a U the couplings and magnons may still be too strong. Classical spins order too low, which can hide that in the temperature.", "The remaining notes are on the crystal's structure and ground state.", "In our tests on oxides of divalent Mn or Ni, the gap in r²SCAN with a U was mostly too narrow, by up to 1.8 eV.", "r²SCAN+U can choose the wrong magnetic order, or give one to a crystal that really has none."], "caution": "Some of these results are doubtful; see the notes after them.", "values": {"neel_temperature_K": null, "mean_field_temperature_K": null, "curie_weiss_temperature_K": -10, "model_keeps_the_order": false, "magnon_bandwidth_meV": null, "mean_spins_with_what_they_induce_μB": {"Ni": 2.0}, "chief_couplings": [{"pair": "Ni–Ni", "distance_Å": 6.05, "neighbours": 6, "spins": "67% opposed", "J_meV": -0.37}, {"pair": "Ni–Ni", "distance_Å": 6.52, "neighbours": 6, "spins": "33% opposed", "J_meV": 0.0}, {"pair": "Ni–Ni", "distance_Å": 8.89, "neighbours": 6, "spins": "opposed", "J_meV": -0.07}]}, "structure": {"cell": {"a": 6.049, "c": 16.507}, "sites": [["Ca", "3a", 0, 0, 0], ["Ni", "3b", 0, 0, 0.5], ["Pd", "9d", 0.5, 0, 0.5], ["O", "6c", 0, 0, 0.227], ["O", "18h", 0.1605, 0.8395, 0.1032]], "relaxed_in": "r²SCAN+U (U = 2.4 eV on Ni)", "starting_structure": "a calculated one, made by putting other elements into a structure from the Materials Project or the Crystallography Open Database and relaxing it with the learned potential PET-OMat"}, "ground_state": {"method": "r²SCAN+U", "program": "dft", "energy_above_hull_meV_per_atom": 1, "magnetic_order": "antiferromagnetic"}, "notes_on_the_results": {"notes": ["All of one atom's couplings add up to: Ni +1.15 meV. In such a sum each counts as positive where it favours this order. In the model, parallel spins lie 1.9 meV per spin above this order, with the structure held.", "Cooled in UppASD, the model ends in a spiral or canted state, 0.02 meV per spin below this order. That gain is 3.4% of the cooled state's energy. In that state the Ni–Ni pairs at 6.05 Å that are parallel in this order have a mean cosine of +0.31, and the Ni–Ni pairs at 6.05 Å that are opposed in this order have a mean cosine of −0.81.", "In a classical Monte Carlo (UppASD) the cooled state orders at 1.7 K, against 4.6 K in mean field. Since that state isn't the collinear order that was calculated, neither of its temperatures is given as a value."]}, "run_times": {"this_property": ["r²SCAN+U single point, 4 runs (26 atoms, spin-polarised): from 10 s (36 k-points) to 12 s (30 k-points) on 16 vCPUs (AMD EPYC), summing to 42 s.", "r²SCAN+U single point, 2 runs (26 atoms, 32 k-points, spin-polarised): 22 to 28 s each on 4 vCPUs (AMD EPYC).", "UppASD, classical Heisenberg Monte Carlo temperature scan with the model's ground state (2 spins and 18 couplings per cell, supercells of some thousands of spins): 22 s on 16 vCPUs (AMD EPYC).", "Together these used 20 vCPU-minutes."]}}